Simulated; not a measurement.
{"formula": "Y2In2Al", "space_group": "P4/mbm", "property": "Bader charges", "method": {"name": "r²SCAN, with Bader's analysis of the density", "program": "our DFT code", "known_error": "In our tests on over 100 crystals, our DFT code's and VASP's mean charges of an element differed by 0.01 e in the median, and by about 0.3 e at most, in perchlorates, where our DFT code's match a calculation with all the electrons."}, "notes": ["A Bader charge is not an oxidation state: in a salt it's usually smaller, and in an alloy it also counts how the atoms share the space.", "Our own script averages the atoms' charges, and gives any maximum of the density on a bond between two like atoms of a non-metal or metalloid to those atoms.", "Electrons between the atoms, as in an electride, count as an atom's unless the density has a maximum there."], "values": {"mean_charges_e": {"Y": 1.52, "In": -1.47, "Al": -0.08}, "mean_basin_volumes_Å3": {"Y": 18.4, "In": 32.5, "Al": 24.9}}, "structure": {"cell": {"a": 7.327, "c": 4.716}, "sites": [["Y", "4g", 0.17, 0.67, 0], ["In", "4h", 0.3628, 0.8628, 0.5], ["Al", "2b", 0, 0, 0.5]], "relaxed_in": "r²SCAN", "starting_structure": "a calculated one from the Alexandria database"}, "ground_state": {"method": "r²SCAN", "program": "our DFT code", "energy_above_hull_meV_per_atom": 78, "magnetic_order": "none"}, "run_times": {"this_property": ["Our DFT code, r²SCAN single point with Bader charges (10 atoms, 350 k-points): 38 s on 4 vCPUs (Intel Xeon)."]}}